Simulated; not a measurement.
{"formula": "Ti2AuAl", "space_group": "P4/mmm", "property": "magnetic moments under pressure", "method": {"name": "r²SCAN, from cells of slightly less and more volume with the shape and atoms relaxed, at 0 K", "program": "dft", "known_error": "In our tests of r²SCAN on three strongly magnetic metals, the net moment's fall with pressure was within 12% of the measured one in two of them, but three times too small in YFe₂, and in 29 crystals whose d ln m/d ln V was 1 or more, another meta-GGA found no magnetic order in half, and typically differed by a factor of two in the rest."}, "notes": ["The values leave out spin–orbit coupling.", "The remaining notes are on the crystal's structure and ground state.", "r²SCAN can give a metal moments that are too large, or that the real one lacks, and can choose the wrong order."], "caution": "The crystal's structure or ground state is in some doubt; see the notes after the results.", "structure": {"cell": {"a": 3.929, "c": 4.231}, "sites": [["Ti", "2e", 0, 0.5, 0.5], ["Au", "1a", 0, 0, 0], ["Al", "1c", 0.5, 0.5, 0]], "relaxed_in": "r²SCAN", "starting_structure": "a calculated one from the Open Quantum Materials Database"}, "values": {"log_moment_slope_with_log_volume": 0.33, "hydrostatic_bulk_modulus_GPa": 137}, "ground_state": {"method": "r²SCAN", "program": "dft", "energy_above_hull_meV_per_atom": 0, "magnetic_order": "ferromagnetic", "kind_of_order_is_decided_in_this_method": false}, "notes_on_the_results": {"notes": ["With 2% less and more volume (steps of 0.02 in ln V), and the shape and atoms relaxed, in the same magnetic order, the pressure changes by +2.86 and −2.63 GPa, which is a bulk modulus of 137 GPa. Each 1% of volume changes a by 0.37% and c by 0.25%.", "The integral of the spin density's size, which is 0.53 μB per atom, changes by −0.67% when squeezed and by +0.66% when stretched, so d ln m/d ln V is 0.33. The net moment changes by −0.010 and +0.009 μB per formula unit.", "The remaining notes are on the crystal's structure and ground state.", "The magnetic order is undecided, since the lowest states are too close to rank with confidence."]}, "run_times": {"this_property": ["r²SCAN relaxation in a fixed cell, 7 runs (4 atoms, 3,168 k-points, spin-polarised, 1 step): 9 to 13 s each on 16 vCPUs, summing to 82 s."]}}